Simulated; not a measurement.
{"material": "amorphous Si₀.₈Ta₀.₂O₁.₈N₀.₂ on 4H-SiC", "family": "amorphous insulators on GaN and silicon carbide", "design": {"channel": "4H-SiC", "host": "Si", "guest": "Ta", "share": 0.2, "nitrogen": 0.1}, "what": "one periodic stack of amorphous Si₀.₈Ta₀.₂O₁.₈N₀.₂ and 4H-SiC(0001), with two interfaces", "formula": "Ta7C120H24N9O72Si148", "method": "Quenched from the melt with the learned potential PET-MAD, and partly relaxed in r²SCAN with the channel's inner planes held. The barriers use this stack's line-up, HSE06 edges for the channel, and dielectric-dependent PBE0 edges for the vibrating glass. The channel is two mirrored halves, whose backs are capped with hydrogen and face each other across a gap.", "check_against_measurements": {"summary": "Barriers for holes were compared with 18 photoemission values from three groups, mostly of simple oxides on GaN. A change of insulator within one group's values was 0.63 eV off, against 1.03 eV for predicting no change, but among the metal oxides alone it was hardly better than predicting no change. Barriers for electrons failed the same check (1.6 eV off, no better than no change), and oxynitrides, the interface's own dipole and the other properties are unchecked.", "properties": {"barrier for holes": {"bar": "missed, with an error in a change of 0.63 eV, where 0.5 was allowed and predicting no change gives 1.03", "least_change_taken_as_resolved": "0.65 eV"}}, "failed": {"barrier for electrons": "an error in a change of 1.63 eV, against a bar of 0.50 and 1.60 for predicting no change"}}, "known_limit": "Against 12 measured cases on GaN and SiC, ten of this method's conduction edges were within about 0.8 eV, as often high as low. MgO's was about 3 eV too low, and that of an oxide of Al and Ti 1.5 eV too high. So a change in the barrier for electrons between insulators was no better than predicting none.", "caveats": ["By our own rule, a cell is partly crystallised if its cations' strongest Bragg peak is over half a perfect crystal's. Glassy ones have 0.15 to 0.4 of it, and some lie between.", "The hybrid's gaps of these glasses can miss those of real films by about 2 eV either way. Silica's is 9.9 eV against a measured 8.9 (Afanas'ev and Stesmans, 2000), and MgO's barriers on GaN are 2.3 eV for holes and 0.1 for electrons, against a measured 1.2 and 2.8 (Supardan and colleagues, 2019)."], "against_photoemission": "This very pair wasn't compared. In the check's SiO₂ on 4H-SiC, the insulator's conduction edge over the channel's valence edge is 0.13 eV above one group's measured value, and the barrier for holes is 0.88 eV above one group's measured value. Nitrogen moves the valence edge, and this design may miss by another amount.", "quench_ps": 13.8, "partly_crystallised": false, "strongest_bragg_peak_of_the_cations": 0.203, "barriers_ev": {"electrons": 2.109, "holes": 2.165}, "r2scan_gap_at_one_k_point_ev": 1.579, "largest_force_left_ev_angstrom": 0.076, "structure_from_learned_potential": {"lattice_angstrom": [[9.228, 5.328, 0.0], [-9.228, 5.328, 0.0], [0.0, 0.0, 46.198]], "sites_fractional": [["Si", 0.9976, 0.5029, 0.5925], ["Si", 0.1652, 0.8341, 0.5854], ["Si", 0.0035, 0.9985, 0.5938], ["Si", 0.1585, 0.332, 0.5958], ["Si", 0.3357, 0.6741, 0.5957], ["Si", 0.3357, 0.1727, 0.5931], ["Si", 0.4945, 0.4961, 0.5935], ["Si", 0.6734, 0.8385, 0.5962], ["Si", 0.5011, 0.0003, 0.5935], ["Si", 0.6651, 0.3362, 0.5926], ["Si", 0.8277, 0.6631, 0.5925], ["Si", 0.8303, 0.1655, 0.5916], ["C", 0.1682, 0.6682, 0.5795], ["C", 0.3328, 0.0022, 0.58], ["C", 0.1668, 0.1693, 0.5808], ["C", 0.3277, 0.5015, 0.582], ["C", 0.5018, 0.8346, 0.5806], ["C", 0.499, 0.334, 0.5782], ["C", 0.6628, 0.6662, 0.5805], ["C", 0.8388, 0.0017, 0.5793], ["C", 0.6636, 0.1676, 0.5792], ["C", 0.8324, 0.5005, 0.5788], ["C", 0.9968, 0.8307, 0.5787], ["C", 0.9979, 0.3359, 0.5798], ["Si", 0.1674, 0.6664, 0.538], ["Si", 0.334, 0.0011, 0.5381], ["Si", 0.1665, 0.1682, 0.5393], ["Si", 0.3323, 0.5005, 0.5399], ["Si", 0.501, 0.8332, 0.5395], ["Si", 0.4999, 0.3338, 0.5383], ["Si", 0.6653, 0.6665, 0.5394], ["Si", 0.8343, 0.0001, 0.5389], ["Si", 0.6659, 0.1665, 0.5386], ["Si", 0.8325, 0.4994, 0.5384], ["Si", 0.9986, 0.8329, 0.5376], ["Si", 0.9998, 0.3335, 0.5389], ["C", 0.1667, 0.5, 0.5252], ["C", 0.3333, 0.8333, 0.5252], ["C", 0.1667, 1.0, 0.5252], ["C", 0.3333, 0.3333, 0.5252], ["C", 0.5, 0.6667, 0.5252], ["C", 0.5, 0.1667, 0.5252], ["C", 0.6667, 0.5, 0.5252], ["C", 0.8333, 0.8333, 0.5252], ["C", 0.6667, 1.0, 0.5252], ["C", 0.8333, 0.3333, 0.5252], ["C", 0.0, 0.6667, 0.5252], ["C", 0.0, 0.1667, 0.5252], ["Si", 0.1667, 0.5, 0.4842], ["Si", 0.3333, 0.8333, 0.4842], ["Si", 0.1667, 1.0, 0.4842], ["Si", 0.3333, 0.3333, 0.4842], ["Si", 0.5, 0.6667, 0.4842], ["Si", 0.5, 0.1667, 0.4842], ["Si", 0.6667, 0.5, 0.4842], ["Si", 0.8333, 0.8333, 0.4842], ["Si", 0.6667, 1.0, 0.4842], ["Si", 0.8333, 0.3333, 0.4842], ["Si", 0.0, 0.6667, 0.4842], ["Si", 0.0, 0.1667, 0.4842], ["C", 0.1667, 0.6667, 0.4705], ["C", 0.3333, 0.0, 0.4705], ["C", 0.1667, 0.1667, 0.4705], ["C", 0.3333, 0.5, 0.4705], ["C", 0.5, 0.8333, 0.4705], ["C", 0.5, 0.3333, 0.4705], ["C", 0.6667, 0.6667, 0.4705], ["C", 0.8333, 0.0, 0.4705], ["C", 0.6667, 0.1667, 0.4705], ["C", 0.8333, 0.5, 0.4705], ["C", 0.0, 0.8333, 0.4705], ["C", 0.0, 0.3333, 0.4705], ["Si", 0.1667, 0.6667, 0.4297], ["Si", 0.3333, 0.0, 0.4297], ["Si", 0.1667, 0.1667, 0.4297], ["Si", 0.3333, 0.5, 0.4297], ["Si", 0.5, 0.8333, 0.4297], ["Si", 0.5, 0.3333, 0.4297], ["Si", 0.6667, 0.6667, 0.4297], ["Si", 0.8333, 0.0, 0.4297], ["Si", 0.6667, 0.1667, 0.4297], ["Si", 0.8333, 0.5, 0.4297], ["Si", 0.0, 0.8333, 0.4297], ["Si", 0.0, 0.3333, 0.4297], ["C", 1.0, 0.5, 0.4162], ["C", 0.1667, 0.8333, 0.4162], ["C", 0.0, 0.0, 0.4162], ["C", 0.1667, 0.3333, 0.4162], ["C", 0.3333, 0.6667, 0.4162], ["C", 0.3333, 0.1667, 0.4162], ["C", 0.5, 0.5, 0.4162], ["C", 0.6667, 0.8333, 0.4162], ["C", 0.5, 1.0, 0.4162], ["C", 0.6667, 0.3333, 0.4162], ["C", 0.8333, 0.6667, 0.4162], ["C", 0.8333, 0.1667, 0.4162], ["Si", 1.0, 0.5, 0.3752], ["Si", 0.1667, 0.8333, 0.3752], ["Si", 0.0, 0.0, 0.3752], ["Si", 0.1667, 0.3333, 0.3752], ["Si", 0.3333, 0.6667, 0.3752], ["Si", 0.3333, 0.1667, 0.3752], ["Si", 0.5, 0.5, 0.3752], ["Si", 0.6667, 0.8333, 0.3752], ["Si", 0.5, 1.0, 0.3752], ["Si", 0.6667, 0.3333, 0.3752], ["Si", 0.8333, 0.6667, 0.3752], ["Si", 0.8333, 0.1667, 0.3752], ["C", 0.1667, 0.6667, 0.3615], ["C", 0.3333, 0.0, 0.3615], ["C", 0.1667, 0.1667, 0.3615], ["C", 0.3333, 0.5, 0.3615], ["C", 0.5, 0.8333, 0.3615], ["C", 0.5, 0.3333, 0.3615], ["C", 0.6667, 0.6667, 0.3615], ["C", 0.8333, 0.0, 0.3615], ["C", 0.6667, 0.1667, 0.3615], ["C", 0.8333, 0.5, 0.3615], ["C", 0.0, 0.8333, 0.3615], ["C", 0.0, 0.3333, 0.3615], ["H", 0.1667, 0.6667, 0.3384], ["H", 0.3333, 0.0, 0.3384], ["H", 0.1667, 0.1667, 0.3384], ["H", 0.3333, 0.5, 0.3384], ["H", 0.5, 0.8333, 0.3384], ["H", 0.5, 0.3333, 0.3384], ["H", 0.6667, 0.6667, 0.3384], ["H", 0.8333, 0.0, 0.3384], ["H", 0.6667, 0.1667, 0.3384], ["H", 0.8333, 0.5, 0.3384], ["H", 0.0, 0.8333, 0.3384], ["H", 0.0, 0.3333, 0.3384], ["Si", 0.9999, 0.5011, 0.9996], ["Si", 0.1681, 0.8369, 0.0004], ["Si", 0.0019, 0.0005, 0.001], ["Si", 0.1681, 0.3359, 0.9994], ["Si", 0.3382, 0.6722, 0.9991], ["Si", 0.3342, 0.1738, 0.9981], ["Si", 0.4993, 0.5001, 0.0006], ["Si", 0.6747, 0.8348, 0.0003], ["Si", 0.4985, 0.0073, 0.002], ["Si", 0.6711, 0.3427, 0.0012], ["Si", 0.8394, 0.6701, 0.9993], ["Si", 0.8235, 0.1611, 0.9984], ["C", 0.1693, 0.6687, 0.0124], ["C", 0.3311, 0.0049, 0.0134], ["C", 0.168, 0.1697, 0.0132], ["C", 0.3336, 0.5037, 0.0136], ["C", 0.5052, 0.8385, 0.0126], ["C", 0.5003, 0.3343, 0.0137], ["C", 0.6689, 0.6657, 0.013], ["C", 0.8359, 0.0033, 0.0136], ["C", 0.6675, 0.1723, 0.0142], ["C", 0.8379, 0.5053, 0.0147], ["C", 0.0012, 0.8345, 0.0146], ["C", 0.9972, 0.331, 0.0112], ["Si", 0.1669, 0.6668, 0.0541], ["Si", 0.3325, 0.0015, 0.0545], ["Si", 0.1672, 0.1672, 0.0543], ["Si", 0.3332, 0.5008, 0.0544], ["Si", 0.501, 0.8338, 0.0542], ["Si", 0.4996, 0.3329, 0.0545], ["Si", 0.6672, 0.6661, 0.0543], ["Si", 0.8338, 0.001, 0.0545], ["Si", 0.6673, 0.168, 0.0548], ["Si", 0.8343, 0.5014, 0.0549], ["Si", 0.9999, 0.833, 0.0549], ["Si", 0.9991, 0.3324, 0.0537], ["C", 0.1667, 0.5, 0.068], ["C", 0.3333, 0.8333, 0.068], ["C", 0.1667, 1.0, 0.068], ["C", 0.3333, 0.3333, 0.068], ["C", 0.5, 0.6667, 0.068], ["C", 0.5, 0.1667, 0.068], ["C", 0.6667, 0.5, 0.068], ["C", 0.8333, 0.8333, 0.068], ["C", 0.6667, 1.0, 0.068], ["C", 0.8333, 0.3333, 0.068], ["C", 0.0, 0.6667, 0.068], ["C", 0.0, 0.1667, 0.068], ["Si", 0.1667, 0.5, 0.109], ["Si", 0.3333, 0.8333, 0.109], ["Si", 0.1667, 1.0, 0.109], ["Si", 0.3333, 0.3333, 0.109], ["Si", 0.5, 0.6667, 0.109], ["Si", 0.5, 0.1667, 0.109], ["Si", 0.6667, 0.5, 0.109], ["Si", 0.8333, 0.8333, 0.109], ["Si", 0.6667, 1.0, 0.109], ["Si", 0.8333, 0.3333, 0.109], ["Si", 0.0, 0.6667, 0.109], ["Si", 0.0, 0.1667, 0.109], ["C", 0.1667, 0.6667, 0.1227], ["C", 0.3333, 0.0, 0.1227], ["C", 0.1667, 0.1667, 0.1227], ["C", 0.3333, 0.5, 0.1227], ["C", 0.5, 0.8333, 0.1227], ["C", 0.5, 0.3333, 0.1227], ["C", 0.6667, 0.6667, 0.1227], ["C", 0.8333, 0.0, 0.1227], ["C", 0.6667, 0.1667, 0.1227], ["C", 0.8333, 0.5, 0.1227], ["C", 0.0, 0.8333, 0.1227], ["C", 0.0, 0.3333, 0.1227], ["Si", 0.1667, 0.6667, 0.1635], ["Si", 0.3333, 0.0, 0.1635], ["Si", 0.1667, 0.1667, 0.1635], ["Si", 0.3333, 0.5, 0.1635], ["Si", 0.5, 0.8333, 0.1635], ["Si", 0.5, 0.3333, 0.1635], ["Si", 0.6667, 0.6667, 0.1635], ["Si", 0.8333, 0.0, 0.1635], ["Si", 0.6667, 0.1667, 0.1635], ["Si", 0.8333, 0.5, 0.1635], ["Si", 0.0, 0.8333, 0.1635], ["Si", 0.0, 0.3333, 0.1635], ["C", 1.0, 0.5, 0.177], ["C", 0.1667, 0.8333, 0.177], ["C", 0.0, 0.0, 0.177], ["C", 0.1667, 0.3333, 0.177], ["C", 0.3333, 0.6667, 0.177], ["C", 0.3333, 0.1667, 0.177], ["C", 0.5, 0.5, 0.177], ["C", 0.6667, 0.8333, 0.177], ["C", 0.5, 1.0, 0.177], ["C", 0.6667, 0.3333, 0.177], ["C", 0.8333, 0.6667, 0.177], ["C", 0.8333, 0.1667, 0.177], ["Si", 1.0, 0.5, 0.218], ["Si", 0.1667, 0.8333, 0.218], ["Si", 0.0, 0.0, 0.218], ["Si", 0.1667, 0.3333, 0.218], ["Si", 0.3333, 0.6667, 0.218], ["Si", 0.3333, 0.1667, 0.218], ["Si", 0.5, 0.5, 0.218], ["Si", 0.6667, 0.8333, 0.218], ["Si", 0.5, 1.0, 0.218], ["Si", 0.6667, 0.3333, 0.218], ["Si", 0.8333, 0.6667, 0.218], ["Si", 0.8333, 0.1667, 0.218], ["C", 0.1667, 0.6667, 0.2317], ["C", 0.3333, 0.0, 0.2317], ["C", 0.1667, 0.1667, 0.2317], ["C", 0.3333, 0.5, 0.2317], ["C", 0.5, 0.8333, 0.2317], ["C", 0.5, 0.3333, 0.2317], ["C", 0.6667, 0.6667, 0.2317], ["C", 0.8333, 0.0, 0.2317], ["C", 0.6667, 0.1667, 0.2317], ["C", 0.8333, 0.5, 0.2317], ["C", 0.0, 0.8333, 0.2317], ["C", 0.0, 0.3333, 0.2317], ["H", 0.1667, 0.6667, 0.2548], ["H", 0.3333, 0.0, 0.2548], ["H", 0.1667, 0.1667, 0.2548], ["H", 0.3333, 0.5, 0.2548], ["H", 0.5, 0.8333, 0.2548], ["H", 0.5, 0.3333, 0.2548], ["H", 0.6667, 0.6667, 0.2548], ["H", 0.8333, 0.0, 0.2548], ["H", 0.6667, 0.1667, 0.2548], ["H", 0.8333, 0.5, 0.2548], ["H", 0.0, 0.8333, 0.2548], ["H", 0.0, 0.3333, 0.2548], ["O", 0.9014, 0.7765, 0.8066], ["Si", 0.0043, 0.9752, 0.6627], ["Si", 0.5833, 0.4388, 0.7975], ["O", 0.4282, 0.297, 0.7894], ["Si", 0.8108, 0.6486, 0.6615], ["O", 0.4874, 0.9964, 0.6282], ["O", 0.3096, 0.0313, 0.7205], ["O", 0.138, 0.3862, 0.8843], ["O", 0.6588, 0.1594, 0.8318], ["O", 0.9287, 0.9302, 0.7453], ["O", 0.1304, 0.3172, 0.631], ["Si", 0.7444, 0.4819, 0.74], ["O", 0.825, 0.4609, 0.9166], ["O", 0.9508, 0.8406, 0.8669], ["Ta", 0.0996, 0.5875, 0.7436], ["Si", 0.9583, 0.9337, 0.8952], ["Si", 0.6739, 0.1744, 0.7403], ["O", 0.392, 0.2898, 0.6885], ["O", 0.9392, 0.9987, 0.8272], ["Ta", 0.7645, 0.9542, 0.7419], ["O", 0.705, 0.4749, 0.7735], ["O", 0.7074, 0.8341, 0.966], ["O", 0.379, 0.4857, 0.7257], ["O", 0.3337, 0.2045, 0.9623], ["N", 0.2957, 0.7691, 0.7405], ["Si", 0.3225, 0.7072, 0.6663], ["O", 0.0094, 0.5285, 0.627], ["O", 0.3456, 0.6833, 0.9636], ["O", 0.6954, 0.7438, 0.8448], ["O", 0.1722, 0.3416, 0.6864], ["O", 0.7767, 0.1272, 0.9635], ["O", 0.6556, 0.174, 0.7748], ["O", 0.3225, 0.6933, 0.6307], ["Si", 0.587, 0.2541, 0.8431], ["O", 0.0047, 0.1007, 0.887], ["N", 0.6985, 0.8612, 0.6315], ["O", 0.6927, 0.3777, 0.9662], ["O", 0.5505, 0.5688, 0.8029], ["O", 0.8937, 0.8114, 0.6745], ["O", 0.6632, 0.028, 0.6721], ["Si", 0.6723, 0.8225, 0.9319], ["O", 0.3003, 0.6296, 0.9078], ["Ta", 0.4998, 0.3241, 0.653], ["Si", 0.3032, 0.491, 0.8928], ["Si", 0.3362, 0.3521, 0.9496], ["N", 0.7002, 0.9371, 0.7793], ["O", 0.6892, 0.3205, 0.7267], ["O", 0.5489, 0.8685, 0.833], ["Ta", 0.0015, 0.961, 0.785], ["O", 0.9452, 0.3442, 0.6687], ["N", 0.8694, 0.6751, 0.9608], ["O", 0.3387, 0.39, 0.9153], ["Ta", 0.5991, 0.0146, 0.8025], ["O", 0.0018, 0.9771, 0.9659], ["O", 0.155, 0.0418, 0.6797], ["Si", 0.8412, 0.5044, 0.9505], ["N", 0.9345, 0.0857, 0.6666], ["N", 0.1916, 0.0253, 0.7922], ["O", 0.4763, 0.4619, 0.6278], ["O", 0.8025, 0.8707, 0.9104], ["Si", 0.2658, 0.1409, 0.7051], ["O", 0.808, 0.1449, 0.7322], ["Si", 0.5144, 0.0217, 0.663], ["Si", 0.2057, 0.3604, 0.7212], ["N", 0.1092, 0.4236, 0.7377], ["O", 0.6463, 0.4068, 0.8266], ["O", 0.9788, 0.4949, 0.9642], ["O", 0.8572, 0.2506, 0.8911], ["O", 0.6409, 0.3019, 0.8758], ["O", 0.16, 0.8459, 0.9649], ["O", 0.6383, 0.5518, 0.6707], ["Si", 0.9951, 0.5094, 0.6618], ["O", 0.6603, 0.3502, 0.6275], ["O", 0.1972, 0.2049, 0.7287], ["O", 0.4024, 0.9221, 0.7906], ["O", 0.6293, 0.794, 0.7187], ["O", 0.3777, 0.6696, 0.7974], ["O", 0.0186, 0.1576, 0.7868], ["Si", 0.8639, 0.825, 0.8373], ["O", 0.4229, 0.6432, 0.6777], ["O", 0.9188, 0.5733, 0.7355], ["O", 0.0524, 0.8964, 0.9176], ["O", 0.0336, 0.9762, 0.6277], ["Si", 0.3114, 0.1729, 0.8113], ["O", 0.3538, 0.1811, 0.6283], ["Si", 0.311, 0.7549, 0.7796], ["O", 0.2142, 0.2343, 0.8284], ["Si", 0.4209, 0.722, 0.9319], ["O", 0.8162, 0.1588, 0.6262], ["O", 0.5282, 0.1742, 0.6702], ["O", 0.5415, 0.0224, 0.7279], ["Si", 0.0443, 0.2698, 0.6628], ["O", 0.8342, 0.6632, 0.6271], ["Si", 0.7433, 0.3013, 0.901], ["Ta", 0.5403, 0.6052, 0.7037], ["O", 0.5368, 0.6631, 0.9252], ["O", 0.884, 0.5576, 0.6737], ["Si", 0.3734, 0.9194, 0.7182], ["O", 0.1893, 0.3419, 0.9639], ["N", 0.5642, 0.9001, 0.928], ["O", 0.4918, 0.0281, 0.9674], ["O", 0.1529, 0.6118, 0.6768], ["Si", 0.0451, 0.1775, 0.8212], ["Si", 0.9908, 0.2419, 0.8774], ["Si", 0.7701, 0.0189, 0.6484], ["O", 0.412, 0.158, 0.8368], ["Si", 0.6211, 0.0613, 0.9451], ["O", 0.6329, 0.1808, 0.923], ["Si", 0.0189, 0.8463, 0.9511], ["Ta", 0.5014, 0.6728, 0.8297], ["N", 0.3771, 0.8764, 0.6813], ["O", 0.1351, 0.6417, 0.7833], ["O", 0.9761, 0.246, 0.8421], ["O", 0.6695, 0.5624, 0.7247], ["O", 0.3978, 0.5549, 0.8624], ["O", 0.4793, 0.4824, 0.9656]]}, "structure_after_r2scan": {"lattice_angstrom": [[9.228, 5.328, 0.0], [-9.228, 5.328, 0.0], [0.0, 0.0, 46.198]], "sites_fractional": [["Si", 0.9975, 0.5001, 0.5926], ["Si", 0.1642, 0.8317, 0.5856], ["Si", 0.0034, 0.9957, 0.5937], ["Si", 0.158, 0.3287, 0.5957], ["Si", 0.335, 0.6708, 0.5956], ["Si", 0.3345, 0.1694, 0.5929], ["Si", 0.4939, 0.4934, 0.5937], ["Si", 0.6733, 0.8358, 0.5963], ["Si", 0.5002, 0.9972, 0.5932], ["Si", 0.6649, 0.3334, 0.5925], ["Si", 0.8277, 0.6607, 0.5924], ["Si", 0.8297, 0.163, 0.5918], ["C", 0.1675, 0.6661, 0.5796], ["C", 0.3323, 0.9998, 0.5799], ["C", 0.1663, 0.1668, 0.5807], ["C", 0.3273, 0.4989, 0.582], ["C", 0.5013, 0.8319, 0.5806], ["C", 0.4987, 0.3317, 0.5782], ["C", 0.6623, 0.6636, 0.5807], ["C", 0.8382, 0.9996, 0.5794], ["C", 0.6634, 0.1652, 0.5793], ["C", 0.8323, 0.4982, 0.5789], ["C", 0.9958, 0.8282, 0.5786], ["C", 0.9973, 0.3332, 0.58], ["Si", 0.1673, 0.6662, 0.538], ["Si", 0.3338, 0.0006, 0.538], ["Si", 0.1664, 0.1677, 0.5393], ["Si", 0.3323, 0.5, 0.5399], ["Si", 0.501, 0.8325, 0.5396], ["Si", 0.4998, 0.3334, 0.5384], ["Si", 0.6651, 0.6659, 0.5395], ["Si", 0.8345, 0.9998, 0.539], ["Si", 0.666, 0.1662, 0.5387], ["Si", 0.8324, 0.4989, 0.5385], ["Si", 0.9984, 0.8323, 0.5376], ["Si", 0.9995, 0.333, 0.539], ["C", 0.1667, 0.5, 0.5252], ["C", 0.3333, 0.8333, 0.5252], ["C", 0.1667, 1.0, 0.5252], ["C", 0.3333, 0.3333, 0.5252], ["C", 0.5, 0.6667, 0.5252], ["C", 0.5, 0.1667, 0.5252], ["C", 0.6667, 0.5, 0.5252], ["C", 0.8333, 0.8333, 0.5252], ["C", 0.6667, 1.0, 0.5252], ["C", 0.8333, 0.3333, 0.5252], ["C", 0.0, 0.6667, 0.5252], ["C", 0.0, 0.1667, 0.5252], ["Si", 0.1667, 0.5, 0.4842], ["Si", 0.3333, 0.8333, 0.4842], ["Si", 0.1667, 1.0, 0.4842], ["Si", 0.3333, 0.3333, 0.4842], ["Si", 0.5, 0.6667, 0.4842], ["Si", 0.5, 0.1667, 0.4842], ["Si", 0.6667, 0.5, 0.4842], ["Si", 0.8333, 0.8333, 0.4842], ["Si", 0.6667, 1.0, 0.4842], ["Si", 0.8333, 0.3333, 0.4842], ["Si", 0.0, 0.6667, 0.4842], ["Si", 0.0, 0.1667, 0.4842], ["C", 0.1667, 0.6667, 0.4705], ["C", 0.3333, 0.0, 0.4705], ["C", 0.1667, 0.1667, 0.4705], ["C", 0.3333, 0.5, 0.4705], ["C", 0.5, 0.8333, 0.4705], ["C", 0.5, 0.3333, 0.4705], ["C", 0.6667, 0.6667, 0.4705], ["C", 0.8333, 0.0, 0.4705], ["C", 0.6667, 0.1667, 0.4705], ["C", 0.8333, 0.5, 0.4705], ["C", 0.0, 0.8333, 0.4705], ["C", 0.0, 0.3333, 0.4705], ["Si", 0.1667, 0.6667, 0.4297], ["Si", 0.3333, 0.0, 0.4297], ["Si", 0.1667, 0.1667, 0.4297], ["Si", 0.3333, 0.5, 0.4297], ["Si", 0.5, 0.8333, 0.4297], ["Si", 0.5, 0.3333, 0.4297], ["Si", 0.6667, 0.6667, 0.4297], ["Si", 0.8333, 0.0, 0.4297], ["Si", 0.6667, 0.1667, 0.4297], ["Si", 0.8333, 0.5, 0.4297], ["Si", 0.0, 0.8333, 0.4297], ["Si", 0.0, 0.3333, 0.4297], ["C", 1.0, 0.5, 0.4162], ["C", 0.1667, 0.8333, 0.4162], ["C", 0.0, 0.0, 0.4162], ["C", 0.1667, 0.3333, 0.4162], ["C", 0.3333, 0.6667, 0.4162], ["C", 0.3333, 0.1667, 0.4162], ["C", 0.5, 0.5, 0.4162], ["C", 0.6667, 0.8333, 0.4162], ["C", 0.5, 1.0, 0.4162], ["C", 0.6667, 0.3333, 0.4162], ["C", 0.8333, 0.6667, 0.4162], ["C", 0.8333, 0.1667, 0.4162], ["Si", 1.0, 0.5, 0.3752], ["Si", 0.1667, 0.8333, 0.3752], ["Si", 0.0, 0.0, 0.3752], ["Si", 0.1667, 0.3333, 0.3752], ["Si", 0.3333, 0.6667, 0.3752], ["Si", 0.3333, 0.1667, 0.3752], ["Si", 0.5, 0.5, 0.3752], ["Si", 0.6667, 0.8333, 0.3752], ["Si", 0.5, 1.0, 0.3752], ["Si", 0.6667, 0.3333, 0.3752], ["Si", 0.8333, 0.6667, 0.3752], ["Si", 0.8333, 0.1667, 0.3752], ["C", 0.1667, 0.6667, 0.3615], ["C", 0.3333, 0.0, 0.3615], ["C", 0.1667, 0.1667, 0.3615], ["C", 0.3333, 0.5, 0.3615], ["C", 0.5, 0.8333, 0.3615], ["C", 0.5, 0.3333, 0.3615], ["C", 0.6667, 0.6667, 0.3615], ["C", 0.8333, 0.0, 0.3615], ["C", 0.6667, 0.1667, 0.3615], ["C", 0.8333, 0.5, 0.3615], ["C", 0.0, 0.8333, 0.3615], ["C", 0.0, 0.3333, 0.3615], ["H", 0.1667, 0.6667, 0.3384], ["H", 0.3333, 0.0, 0.3384], ["H", 0.1667, 0.1667, 0.3384], ["H", 0.3333, 0.5, 0.3384], ["H", 0.5, 0.8333, 0.3384], ["H", 0.5, 0.3333, 0.3384], ["H", 0.6667, 0.6667, 0.3384], ["H", 0.8333, 0.0, 0.3384], ["H", 0.6667, 0.1667, 0.3384], ["H", 0.8333, 0.5, 0.3384], ["H", 0.0, 0.8333, 0.3384], ["H", 0.0, 0.3333, 0.3384], ["Si", 0.9996, 0.4992, 0.9997], ["Si", 0.1682, 0.8353, 0.0007], ["Si", 0.0016, 0.9988, 0.0011], ["Si", 0.1678, 0.3345, 0.9995], ["Si", 0.3379, 0.6704, 0.9991], ["Si", 0.334, 0.1721, 0.9985], ["Si", 0.4985, 0.4984, 0.0009], ["Si", 0.6741, 0.8333, 0.0005], ["Si", 0.4982, 0.0057, 0.0019], ["Si", 0.6707, 0.341, 0.0012], ["Si", 0.8387, 0.668, 0.9994], ["Si", 0.8229, 0.1592, 0.9987], ["C", 0.1692, 0.6672, 0.0124], ["C", 0.3312, 0.0034, 0.0136], ["C", 0.1672, 0.1681, 0.0133], ["C", 0.3331, 0.5026, 0.0138], ["C", 0.5047, 0.8372, 0.0126], ["C", 0.5005, 0.3333, 0.0139], ["C", 0.6681, 0.6641, 0.0131], ["C", 0.8358, 0.0017, 0.0137], ["C", 0.6668, 0.171, 0.0142], ["C", 0.8376, 0.5037, 0.0148], ["C", 0.0009, 0.833, 0.0148], ["C", 0.9969, 0.3294, 0.0113], ["Si", 0.1669, 0.6664, 0.054], ["Si", 0.3325, 0.0013, 0.0545], ["Si", 0.1669, 0.1668, 0.0542], ["Si", 0.333, 0.5006, 0.0544], ["Si", 0.501, 0.8336, 0.0541], ["Si", 0.4997, 0.3326, 0.0545], ["Si", 0.6671, 0.6657, 0.0543], ["Si", 0.834, 0.0008, 0.0545], ["Si", 0.6671, 0.1679, 0.0547], ["Si", 0.8342, 0.5012, 0.0549], ["Si", 0.9997, 0.8326, 0.0549], ["Si", 0.999, 0.3319, 0.0536], ["C", 0.1667, 0.5, 0.068], ["C", 0.3333, 0.8333, 0.068], ["C", 0.1667, 1.0, 0.068], ["C", 0.3333, 0.3333, 0.068], ["C", 0.5, 0.6667, 0.068], ["C", 0.5, 0.1667, 0.068], ["C", 0.6667, 0.5, 0.068], ["C", 0.8333, 0.8333, 0.068], ["C", 0.6667, 1.0, 0.068], ["C", 0.8333, 0.3333, 0.068], ["C", 0.0, 0.6667, 0.068], ["C", 0.0, 0.1667, 0.068], ["Si", 0.1667, 0.5, 0.109], ["Si", 0.3333, 0.8333, 0.109], ["Si", 0.1667, 1.0, 0.109], ["Si", 0.3333, 0.3333, 0.109], ["Si", 0.5, 0.6667, 0.109], ["Si", 0.5, 0.1667, 0.109], ["Si", 0.6667, 0.5, 0.109], ["Si", 0.8333, 0.8333, 0.109], ["Si", 0.6667, 1.0, 0.109], ["Si", 0.8333, 0.3333, 0.109], ["Si", 0.0, 0.6667, 0.109], ["Si", 0.0, 0.1667, 0.109], ["C", 0.1667, 0.6667, 0.1227], ["C", 0.3333, 0.0, 0.1227], ["C", 0.1667, 0.1667, 0.1227], ["C", 0.3333, 0.5, 0.1227], ["C", 0.5, 0.8333, 0.1227], ["C", 0.5, 0.3333, 0.1227], ["C", 0.6667, 0.6667, 0.1227], ["C", 0.8333, 0.0, 0.1227], ["C", 0.6667, 0.1667, 0.1227], ["C", 0.8333, 0.5, 0.1227], ["C", 0.0, 0.8333, 0.1227], ["C", 0.0, 0.3333, 0.1227], ["Si", 0.1667, 0.6667, 0.1635], ["Si", 0.3333, 0.0, 0.1635], ["Si", 0.1667, 0.1667, 0.1635], ["Si", 0.3333, 0.5, 0.1635], ["Si", 0.5, 0.8333, 0.1635], ["Si", 0.5, 0.3333, 0.1635], ["Si", 0.6667, 0.6667, 0.1635], ["Si", 0.8333, 0.0, 0.1635], ["Si", 0.6667, 0.1667, 0.1635], ["Si", 0.8333, 0.5, 0.1635], ["Si", 0.0, 0.8333, 0.1635], ["Si", 0.0, 0.3333, 0.1635], ["C", 1.0, 0.5, 0.177], ["C", 0.1667, 0.8333, 0.177], ["C", 0.0, 0.0, 0.177], ["C", 0.1667, 0.3333, 0.177], ["C", 0.3333, 0.6667, 0.177], ["C", 0.3333, 0.1667, 0.177], ["C", 0.5, 0.5, 0.177], ["C", 0.6667, 0.8333, 0.177], ["C", 0.5, 1.0, 0.177], ["C", 0.6667, 0.3333, 0.177], ["C", 0.8333, 0.6667, 0.177], ["C", 0.8333, 0.1667, 0.177], ["Si", 1.0, 0.5, 0.218], ["Si", 0.1667, 0.8333, 0.218], ["Si", 0.0, 0.0, 0.218], ["Si", 0.1667, 0.3333, 0.218], ["Si", 0.3333, 0.6667, 0.218], ["Si", 0.3333, 0.1667, 0.218], ["Si", 0.5, 0.5, 0.218], ["Si", 0.6667, 0.8333, 0.218], ["Si", 0.5, 1.0, 0.218], ["Si", 0.6667, 0.3333, 0.218], ["Si", 0.8333, 0.6667, 0.218], ["Si", 0.8333, 0.1667, 0.218], ["C", 0.1667, 0.6667, 0.2317], ["C", 0.3333, 0.0, 0.2317], ["C", 0.1667, 0.1667, 0.2317], ["C", 0.3333, 0.5, 0.2317], ["C", 0.5, 0.8333, 0.2317], ["C", 0.5, 0.3333, 0.2317], ["C", 0.6667, 0.6667, 0.2317], ["C", 0.8333, 0.0, 0.2317], ["C", 0.6667, 0.1667, 0.2317], ["C", 0.8333, 0.5, 0.2317], ["C", 0.0, 0.8333, 0.2317], ["C", 0.0, 0.3333, 0.2317], ["H", 0.1667, 0.6667, 0.2548], ["H", 0.3333, 0.0, 0.2548], ["H", 0.1667, 0.1667, 0.2548], ["H", 0.3333, 0.5, 0.2548], ["H", 0.5, 0.8333, 0.2548], ["H", 0.5, 0.3333, 0.2548], ["H", 0.6667, 0.6667, 0.2548], ["H", 0.8333, 0.0, 0.2548], ["H", 0.6667, 0.1667, 0.2548], ["H", 0.8333, 0.5, 0.2548], ["H", 0.0, 0.8333, 0.2548], ["H", 0.0, 0.3333, 0.2548], ["O", 0.9054, 0.7645, 0.8078], ["Si", 0.007, 0.9705, 0.6623], ["Si", 0.5859, 0.4216, 0.7969], ["O", 0.4301, 0.2794, 0.7895], ["Si", 0.8125, 0.6437, 0.6612], ["O", 0.4879, 0.9915, 0.6279], ["O", 0.3135, 0.0228, 0.7198], ["O", 0.1375, 0.3803, 0.8861], ["O", 0.6643, 0.1411, 0.8317], ["O", 0.9336, 0.9147, 0.7458], ["O", 0.1306, 0.3111, 0.6309], ["Si", 0.7458, 0.465, 0.7391], ["O", 0.8277, 0.4552, 0.9164], ["O", 0.9492, 0.8301, 0.8677], ["Ta", 0.1018, 0.5784, 0.7413], ["Si", 0.9607, 0.9272, 0.8956], ["Si", 0.6801, 0.1574, 0.74], ["O", 0.3971, 0.2863, 0.689], ["O", 0.9402, 0.987, 0.8277], ["Ta", 0.7684, 0.9342, 0.7418], ["O", 0.7063, 0.459, 0.7726], ["O", 0.7091, 0.8304, 0.9665], ["O", 0.3754, 0.4735, 0.7269], ["O", 0.3333, 0.2014, 0.9628], ["N", 0.3018, 0.7575, 0.7389], ["Si", 0.3241, 0.6984, 0.6662], ["O", 0.0127, 0.5237, 0.6272], ["O", 0.3467, 0.6789, 0.9636], ["O", 0.6951, 0.7321, 0.8447], ["O", 0.1748, 0.3331, 0.6861], ["O", 0.7751, 0.1232, 0.9639], ["O", 0.6616, 0.1571, 0.7745], ["O", 0.3227, 0.6859, 0.6308], ["Si", 0.5938, 0.2378, 0.8423], ["O", 0.0085, 0.0942, 0.8874], ["N", 0.7007, 0.856, 0.6317], ["O", 0.6936, 0.3763, 0.9663], ["O", 0.5546, 0.5519, 0.8032], ["O", 0.8971, 0.8064, 0.6744], ["O", 0.6644, 0.0235, 0.672], ["Si", 0.6746, 0.8193, 0.9324], ["O", 0.3038, 0.6251, 0.9078], ["Ta", 0.4999, 0.318, 0.6524], ["Si", 0.3048, 0.4849, 0.893], ["Si", 0.3361, 0.3484, 0.9499], ["N", 0.7068, 0.9199, 0.7796], ["O", 0.6996, 0.3051, 0.7264], ["O", 0.5457, 0.8503, 0.8326], ["Ta", 0.0052, 0.9481, 0.7858], ["O", 0.9482, 0.3388, 0.6692], ["N", 0.8714, 0.6723, 0.9608], ["O", 0.3418, 0.3858, 0.9156], ["Ta", 0.6027, 0.997, 0.8021], ["O", 0.003, 0.9741, 0.966], ["O", 0.1587, 0.036, 0.6791], ["Si", 0.8422, 0.5012, 0.9503], ["N", 0.9359, 0.0795, 0.6667], ["N", 0.193, 0.0068, 0.7935], ["O", 0.4738, 0.4563, 0.6279], ["O", 0.8069, 0.8673, 0.9114], ["Si", 0.2696, 0.1333, 0.7047], ["O", 0.8119, 0.1242, 0.7323], ["Si", 0.5153, 0.0156, 0.6625], ["Si", 0.2035, 0.3484, 0.7211], ["N", 0.1031, 0.4096, 0.7369], ["O", 0.6524, 0.3887, 0.8253], ["O", 0.9785, 0.491, 0.9644], ["O", 0.8592, 0.2413, 0.8913], ["O", 0.6467, 0.2919, 0.8748], ["O", 0.1615, 0.8447, 0.9653], ["O", 0.6401, 0.5461, 0.67], ["Si", 0.9966, 0.5032, 0.6618], ["O", 0.6606, 0.3451, 0.6277], ["O", 0.1974, 0.1935, 0.7283], ["O", 0.4077, 0.9062, 0.7892], ["O", 0.6292, 0.7718, 0.7195], ["O", 0.3817, 0.6535, 0.7958], ["O", 0.0287, 0.1462, 0.7877], ["Si", 0.864, 0.8129, 0.8378], ["O", 0.4202, 0.6301, 0.6779], ["O", 0.9199, 0.5657, 0.735], ["O", 0.057, 0.893, 0.9179], ["O", 0.0362, 0.9718, 0.6274], ["Si", 0.3156, 0.1552, 0.8117], ["O", 0.352, 0.1759, 0.6283], ["Si", 0.3166, 0.7399, 0.7776], ["O", 0.2203, 0.2163, 0.8298], ["Si", 0.4235, 0.7178, 0.932], ["O", 0.8165, 0.154, 0.6265], ["O", 0.5255, 0.1663, 0.6701], ["O", 0.5442, 0.0102, 0.7273], ["Si", 0.0462, 0.2635, 0.6627], ["O", 0.8367, 0.6588, 0.627], ["Si", 0.7474, 0.2956, 0.9008], ["Ta", 0.5347, 0.5856, 0.7038], ["O", 0.5404, 0.6596, 0.9255], ["O", 0.8856, 0.5521, 0.6734], ["Si", 0.3768, 0.9098, 0.7173], ["O", 0.1898, 0.3399, 0.9641], ["N", 0.5662, 0.896, 0.9287], ["O", 0.4914, 0.0262, 0.9673], ["O", 0.1537, 0.6052, 0.6777], ["Si", 0.0528, 0.1654, 0.8222], ["Si", 0.9946, 0.2351, 0.8777], ["Si", 0.7713, 0.0138, 0.6485], ["O", 0.4186, 0.1403, 0.8366], ["Si", 0.6209, 0.0577, 0.9452], ["O", 0.6357, 0.1777, 0.923], ["Si", 0.0203, 0.8433, 0.9513], ["Ta", 0.5009, 0.6564, 0.829], ["N", 0.3791, 0.8681, 0.6804], ["O", 0.1403, 0.6293, 0.7811], ["O", 0.9873, 0.2399, 0.8424], ["O", 0.6611, 0.5348, 0.7236], ["O", 0.3962, 0.5424, 0.8623], ["O", 0.4776, 0.4794, 0.9659]]}, "definitions": "The barrier for holes is the channel's valence edge less the insulator's, and that for electrons is the insulator's conduction edge less the channel's. By our own rule, the glass's valence edge passes over one filled level for every 20 anions, which in oxides usually puts it 0.2 to 0.7 eV under the highest, and with nitrogen can put it further. Its conduction edge passes over up to as many empty levels that are spread over fewer than ten atoms.", "run_times": ["r²SCAN and HSE06 on the channel's crystal (8 atoms): 8 s on 16 vCPUs (Intel Xeon).", "melt, quench and vibrations of the glass with PET-MAD, 6 runs (120 atoms): 2,368 to 2,620 s each on 4 vCPUs (AMD EPYC).", "r²SCAN relaxation of the glass in the DFT code, 6 runs (120 atoms): 159 to 442 s each on 16 vCPUs (AMD EPYC, Intel Xeon).", "levels of the glass in the DFT code, once with HSE06 and twice with dielectric-dependent PBE0, 6 runs (120 atoms): 275 to 693 s each on 16 vCPUs (AMD EPYC, Intel Xeon).", "melt and quench of the insulator on the channel with PET-MAD, 10 runs (284 atoms): 1,143 to 1,599 s each on 16 vCPUs (AMD EPYC).", "r²SCAN relaxation of the stack in the DFT code, 10 runs (380 atoms): 215 to 979 s each on 16 vCPUs (Intel Xeon)."]}